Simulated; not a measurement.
{"formula": "Cu2InAlS4", "space_group": "I-42m", "property": "Seebeck coefficient against doping and temperature", "of": {"carriers": "electrons"}, "method": {"name": "Boltzmann equation at a constant relaxation time, on r²SCAN's bands with spin–orbit coupling", "program": "The DFT code and BoltzTraP2 26.3.1", "known_error": "In our tests on 18 doped crystals with gaps under 1 eV in r²SCAN, it missed 76 measured coefficients by 24 μV/K in the median, and nine in ten by under 100."}, "notes": ["BoltzTraP2 interpolated the bands from 133 k-points that symmetry leaves distinct, and misses further points near the edges by about 2 meV.", "Each mass is that of one parabolic band with as many electrons and the same conductivity or Seebeck coefficient. Those are of the electrons alone, and count the undoped crystal's own among them.", "The values without an axis are for grains of all orientations side by side.", "While one sign of carrier conducts, the coefficient depends on how the relaxation time changes with energy, and not on its length. The second set of values has scattering in proportion to the density of states, which in doped crystals missed measurements by more, nearly always falling short, and sometimes had the wrong sign.", "Doping only moves the Fermi level in the static crystal's bands, which is crude at 10²¹ per cm³. Phonon drag and polarons are left out, and whether the crystal can be so doped or so heated isn't calculated.", "The remaining notes are on the crystal's structure and ground state.", "r²SCAN puts Cu's and Ag's filled d levels too high, so such a compound's gap is typically 0.6 to 1.1 eV too narrow, and can close."], "caution": "Some of these results are doubtful; see the notes after them.", "structure": {"cell": {"a": 5.416, "c": 10.739}, "sites": [["Cu", "4d", 0, 0.5, 0.25], ["In", "2a", 0, 0, 0], ["Al", "2b", 0, 0, 0.5], ["S", "8i", 0.2325, 0.2325, 0.3689]], "relaxed_in": "r²SCAN", "starting_structure": "a calculated one from the Alexandria database"}, "values": {"net_doping_per_cm3": [1e+18, 1e+19, 1e+20, 1e+21], "seebeck_coefficient_microvolt_per_K": {"300 K": [-293, -122, -35, null], "600 K": [-388, -201, -72, null], "900 K": [-422, -258, -112, null]}, "seebeck_coefficient_with_scattering_by_density_of_states_microvolt_per_K": {"300 K": [-238, -79, -9, null], "600 K": [-327, -143, -22, null], "900 K": [-372, -189, -39, null]}, "seebeck_coefficient_by_axis_microvolt_per_K": {"a": {"300 K": [-294, -123, -36, null], "600 K": [-389, -202, -74, null], "900 K": [-424, -261, -117, null]}, "c": {"300 K": [-292, -121, -32, null], "600 K": [-384, -197, -65, null], "900 K": [-417, -250, -98, null]}}, "conductivity_over_relaxation_time_1e18_per_ohm_m_s": {"300 K": [0.13, 1.2, 8.6, null], "600 K": [0.11, 1.1, 8.3, null], "900 K": [0.11, 0.98, 7.8, null]}, "conductivity_over_relaxation_time_by_axis_1e18_per_ohm_m_s": {"a": {"300 K": [0.14, 1.3, 9.5, null], "600 K": [0.12, 1.2, 9.2, null], "900 K": [0.12, 1.1, 8.7, null]}, "c": {"300 K": [0.11, 0.99, 6.8, null], "600 K": [0.094, 0.9, 6.5, null], "900 K": [0.091, 0.79, 5.9, null]}}, "undoped_seebeck_coefficient_microvolt_per_K": {"600 K": -505, "900 K": -340}, "undoped_seebeck_coefficient_with_scattering_by_density_of_states_microvolt_per_K": {"600 K": -725, "900 K": -472}, "undoped_seebeck_coefficient_by_axis_microvolt_per_K": {"a": {"600 K": -498, "900 K": -334}, "c": {"600 K": -521, "900 K": -355}}, "undoped_conductivity_over_relaxation_time_1e18_per_ohm_m_s": {"600 K": 0.0011, "900 K": 0.038}, "undoped_conductivity_over_relaxation_time_by_axis_1e18_per_ohm_m_s": {"a": {"600 K": 0.0012, "900 K": 0.042}, "c": {"600 K": 0.00094, "900 K": 0.03}}, "undoped_carriers_of_each_sign_per_cm3": {"600 K": 8500000000000000.0, "900 K": 3.2e+17}, "fermi_level_above_the_conduction_band_bottom_eV": {"300 K": [-0.02, 0.07, 0.3, null], "600 K": [-0.1, 0.04, 0.28, null], "900 K": [-0.2, -0.02, 0.26, null]}, "conductivity_mass_in_electron_masses": {"300 K": [0.22, 0.24, 0.33, null], "600 K": [0.25, 0.26, 0.34, null], "900 K": [0.28, 0.29, 0.36, null]}, "seebeck_mass_in_electron_masses": {"300 K": [0.21, 0.21, 0.25, null], "600 K": [0.22, 0.22, 0.27, null], "900 K": [0.24, 0.24, 0.3, null]}, "highest_power_factor_over_relaxation_time_1e10_W_per_m_K2_s": {"300 K": 1.8, "600 K": 6.4, "900 K": 16}, "doping_at_that_power_factor_per_cm3": {"300 K": 8e+18, "600 K": 3e+20, "900 K": 4e+20}, "seebeck_coefficient_at_that_power_factor_microvolt_per_K": {"300 K": -134, "600 K": -58, "900 K": -87}, "with_a_coefficient_of_at_least_100_microvolt_per_K": {"highest_power_factor_over_relaxation_time_1e10_W_per_m_K2_s": {"600 K": 4.9, "900 K": 10}, "doping_at_that_power_factor_per_cm3": {"600 K": 3e+19, "900 K": 1e+20}, "seebeck_coefficient_at_that_power_factor_microvolt_per_K": {"600 K": -133, "900 K": -101}}, "gap_of_these_bands_eV": 0.87}, "ground_state": {"method": "r²SCAN", "program": "dft", "energy_above_hull_meV_per_atom": 4, "magnetic_order": "none"}, "notes_on_the_results": {"notes": ["The undoped crystal's own electrons and holes change the coefficient by 10 μV/K or more up to 10¹⁸ per cm³ at 900 K, and the second set's often at heavier doping and lower temperature too. Those values hang on the gap, and on giving electrons and holes the same relaxation time. r²SCAN usually makes a gap too narrow. HSE06 gives these bands a gap of 1.75 eV.", "The bands have a gap of 0.87 eV, against a gap of 0.89 eV without spin–orbit coupling.", "Within 0.3 eV of their bottom, the conduction bands have minima at Γ (one valley).", "The undoped values hang on the gap, and the coefficient above all on the assumption that electrons and holes have the same relaxation time. At 600 K they hold only for a perfect crystal, since a real one's defects can outnumber so few carriers. At 300 K the gap is too wide for the sums to give them.", "A null Seebeck coefficient at one doping is where the Fermi level would lie over 0.5 eV beyond the gap, which wasn't calculated.", "The highest power factor is sought among the dopings of 10¹⁷ to 10²¹ per cm³ that give the coefficient the carriers' own sign, and leave the Fermi level within 0.5 eV of the gap. At 600 and 900 K it is still rising at one of those limits. At 600 and 900 K its coefficient is under 100 μV/K in size, so the carriers' own conduction of heat would leave a poor thermoelectric."]}, "run_times": {"this_property": ["r²SCAN+SOC single point with band energies, 3 runs (8 atoms, 147 k-points): from 12 s (bands at 30 k-points) to 19 s (bands at 87 k-points) on 16 vCPUs (AMD EPYC), summing to 44 s.", "r²SCAN+SOC single point with band energies (8 atoms, 147 k-points, bands at 3 k-points): 17 s on 4 vCPUs (AMD EPYC).", "BoltzTraP2, band interpolation and Boltzmann transport (8 atoms, 12 bands, 133 irreducible k-points): 8 s on 4 vCPUs (AMD EPYC).", "BoltzTraP2, band interpolation and search for valleys (8 atoms, 12 bands, 133 irreducible k-points): 9 s on 4 vCPUs (AMD EPYC).", "Together these used 14 vCPU-minutes."]}}